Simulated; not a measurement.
{"formula": "YScMg2Pd4", "space_group": "R-3m", "property": "electric field gradients and quadrupole couplings", "method": {"name": "r²SCAN", "program": "our DFT code", "known_error": "In our tests on 74 crystals, 83 quadrupole couplings of various elements lay typically 10% from the measured ones, and within 25% four times in five, though small ones can be far off."}, "notes": ["The gradients are for atoms at rest. Vzz is the tensor's principal value of largest size. A coupling is the size of eQVzz/h, for the isotope's tabulated quadrupole moment Q (Stone, IAEA, INDC(NDS)-0833, 2021). A site's number counts its element's sites in the structure's order."], "caution": "Some of these results are doubtful; see the notes after them.", "structure": {"cell": {"a": 4.631, "c": 23.171}, "sites": [["Y", "3a", 0, 0, 0], ["Sc", "3b", 0, 0, 0.5], ["Mg", "6c", 0, 0, 0.2471], ["Pd", "6c", 0, 0, 0.1275], ["Pd", "6c", 0, 0, 0.382]], "relaxed_in": "r²SCAN", "starting_structure": "a calculated one from the Alexandria database"}, "values": {"sites": {"Y": {"Vzz_1e21_V_per_m2": -1.2, "asymmetry": 0.0}, "Sc": {"Vzz_1e21_V_per_m2": -0.63, "asymmetry": 0.0, "Vzz_axis": "along c (towards a neighbouring Pd)", "isotope": "45Sc", "quadrupole_coupling_size_MHz": 3.37, "highest_NQR_line_MHz": 0.722}, "Mg": {"Vzz_1e21_V_per_m2": 0.33, "asymmetry": 0.0, "isotope": "25Mg", "quadrupole_coupling_size_MHz": 1.59, "highest_NQR_line_MHz": 0.478}, "Pd1": {"Vzz_1e21_V_per_m2": 0.66, "asymmetry": 0.0, "isotope": "105Pd", "quadrupole_coupling_size_MHz": 10.5, "highest_NQR_line_MHz": 3.15}, "Pd2": {"Vzz_1e21_V_per_m2": -0.18, "asymmetry": 0.0, "isotope": "105Pd", "quadrupole_coupling_size_MHz": 2.87, "highest_NQR_line_MHz": 0.86}}}, "ground_state": {"method": "r²SCAN", "program": "our DFT code", "energy_above_hull_meV_per_atom": 20, "magnetic_order": "none"}, "notes_on_the_results": {"notes": ["The gradient at Pd1 and Pd2 is what is left of large parts that cancel. In our repeats of gradients over 0.3 × 10²¹ V/m² that passed our other checks, our DFT code's and VASP's sizes differed by over a quarter at 3 of 36 sites of Pd and 12 of 55 of Pt.", "At Y, Mg, Pd1 and Pd2, a coarser mesh of k-points may change the gradient by up to a quarter, or by 0.04 × 10²¹ V/m² where it is small."]}, "run_times": {"this_property": ["Our DFT code, r²SCAN single point with electric field gradients (8 atoms, 2,916 k-points): 12 s on 16 vCPUs (AMD EPYC).", "Our DFT code, r²SCAN single point with electric field gradients (8 atoms, 1,372 k-points): 25 s on 4 vCPUs (AMD EPYC).", "Together these used 4.9 vCPU-minutes."]}}